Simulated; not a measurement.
{"formula": "CaCuBi", "space_group": "P6_3/mmc", "property": "plasma frequency and Fermi velocity", "method": {"name": "r²SCAN+rVV10", "program": "The DFT code and BoltzTraP2 26.3.1", "known_error": "In our tests on 28 metals, its plasma frequencies missed the measured ones by 13% in the median and were mostly too high, most of all in the magnets Fe and FeSn, at 1.7 and 2.6 times the measured."}, "notes": ["BoltzTraP2 interpolated the bands from 765 irreducible k-points. The sums over the Fermi surface are at 300 K, without spin–orbit coupling. The plasma frequency is Drude's, unscreened. All electrons are taken to have one mean free path λ, which isn't calculated. Correlations that make electrons heavier are left out."], "caution": "Some of these results are doubtful; see the notes after them.", "structure": {"cell": {"a": 4.537, "c": 8.201}, "sites": [["Ca", "2a", 0, 0, 0], ["Cu", "2c", "1/3", "2/3", 0.25], ["Bi", "2d", "1/3", "2/3", 0.75]], "relaxed_in": "r²SCAN+rVV10", "starting_structure": "a calculated one from the Materials Project"}, "values": {"plasma_frequency_eV": 0.71, "rms_fermi_velocity_1e5_m_per_s": 3.79, "resistivity_times_mean_free_path_1e-16_ohm_m2": 440, "lowest_plasma_frequency_eV": 0.34, "highest_plasma_frequency_eV": 0.84, "resistivity_times_mean_free_path_along_best_axis_1e-16_ohm_m2": 332, "resistivity_times_mean_free_path_along_worst_axis_1e-16_ohm_m2": null}, "ground_state": {"method": "r²SCAN+rVV10", "program": "dft", "energy_above_hull_meV_per_atom": 53, "magnetic_order": "none"}, "notes_on_the_results": {"notes": ["The plasma frequency is 0.84 eV in the ab plane and 0.34 along c, with a root mean square of 0.71.", "The resistivity times λ is 332 × 10⁻¹⁶ Ω m² in the ab plane and 1200 along c, with a harmonic mean of 440. A product of over 999 isn't given as a value, since it is only rough, and the k-mesh's noise can make it far too low.", "In this method it has few carriers, whose number rests on a slight overlap of the bands, so these figures are only rough.", "The remaining notes are on the crystal's structure and ground state.", "The ground state's bands, in r²SCAN+rVV10, touch or overlap only slightly, and that functional can close a real gap.", "Spin–orbit coupling takes the ground state's density of states at the Fermi level from 0.03 to 0.06 per eV per atom."]}, "run_times": {"this_property": ["r²SCAN+rVV10 single point with band energies, 2 runs (6 atoms, 405 k-points): 13 s (bands at 56 k-points) and 17 s (bands at 135 k-points) on 4 vCPUs (AMD EPYC).", "r²SCAN+rVV10 single point with band energies, 5 runs (6 atoms, 405 k-points): from 7 s (bands at 264 k-points) to 17 s (bands at 765 k-points) on 16 vCPUs (AMD EPYC), summing to 50 s.", "BoltzTraP2, band interpolation and Boltzmann transport, 4 runs (6 atoms, 4 bands): from 3 s (135 irreducible k-points) to 9 s (765 irreducible k-points) on 4 vCPUs (AMD EPYC), summing to 20 s.", "Together these used 17 vCPU-minutes."]}}